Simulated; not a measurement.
{"formula": "BiFeO3", "space_group": "R3c", "property": "relaxed structure and ground state", "method": {"name": "rev-vdW-DF2", "program": "VASP 6.6.1", "in_general": "The crystal is relaxed with density functional theory in VASP, a plane-wave PAW code, using rev-vdW-DF2, a nonlocal van der Waals functional, with spin. DFT starts from a learned potential's guess (PET-MAD or PET-OMat) where that lies near the starting structure, and from the starting structure too where the guess goes far. A few collinear magnetic orders are tried wherever a moment survives, and the relaxation keeps the starting symmetry unless such an order lowers it. All this is at 0 K, for perfectly ordered crystals, without zero-point energy, spin–orbit coupling or a Hubbard U. VASP gives the energies, forces and stresses, and our own optimiser moves the atoms and the cell, with the stress corrected for the finite cutoff.", "caveats": ["Spin–orbit coupling, which is left out, may narrow or close this gap. In our tests on 266 insulators with bismuth, pooled over methods from PBE and r²SCAN to hybrids and G₀W₀, it took 0.45 eV off the gap in the median, and up to 1.7.", "This functional's exchange is a GGA's, which makes a magnetic insulator's gap far too narrow, or closes it. In our test rev-vdW-DF2 gave NiCl₂ 1.0 eV, where HSE06 gave 4.2."]}, "notes": ["This functional's exchange is a GGA's, which makes a magnetic insulator's gap far too narrow, or closes it. In our test rev-vdW-DF2 gave NiCl₂ 1.0 eV, where HSE06 gave 4.2."], "caution": "Some of these results are doubtful; see the notes after them.", "values": {"volume_Å3_per_atom": 12.39, "density_g_per_cm3": 8.38, "formation_energy_eV_per_atom": -1.364, "band_gap_eV": 0.92, "least_direct_gap_eV": 0.93, "magnetic_order": "antiferromagnetic", "net_spin_moment_μB_per_formula_unit": 0.0, "largest_atomic_spin_moment_μB": 3.44}, "structure": {"cell": {"a": 5.586, "c": 13.761}, "sites": [["Bi", "6a", 0, 0, 0], ["Fe", "6a", 0, 0, 0.2269], ["O", "18b", 0.102, 0.3503, 0.29]], "relaxed_in": "rev-vdW-DF2", "starting_structure": "a measured one from the Crystallography Open Database", "before_relaxation": {"space_group": "R3c", "cell": {"a": 5.579, "c": 13.869}, "sites": [["Bi", "6a", 0, 0, 0], ["Fe", "6a", 0, 0, 0.2202], ["O", "18b", 0.1136, 0.3514, 0.2852]]}}, "measured": ["Measured at 298 K: a = 5.579 Å and c = 13.869 Å (Palewicz et al., Acta Crystallographica B, 2007; COD 2102909). The relaxed volume is 0.5% smaller. In the measured cell, the relaxed fractional coordinates put every atom within 0.07 Å of its measured place."], "notes_on_the_results": {"notes": ["Relaxed BiFeO₃: space group R3c, 10 atoms in the primitive cell, 12.39 Å³ per atom, 8.38 g/cm³", "Neighbours: Bi has 6 O (3 at 2.32 and 3 at 2.46 Å). Fe has 6 O (3 at 1.95 and 3 at 2.13 Å) [FeO₆ octahedron, angles 80 to 102°]. O has 2 Fe at 1.95 and 2.13 Å and 2 Bi at 2.32 and 2.46 Å. The shortest Bi–Fe distance is 3.12 Å, Bi–Bi 3.96 Å and Fe–Fe 3.96 Å.", "Formation energy: −1.364 eV per atom, from rhombohedral Bi (space group R-3m), ferromagnetic bcc Fe (space group Im-3m) and O₂ molecules.", "Magnetism: antiferromagnetic, with no net moment. Spins are opposed in all of the Fe–Fe pairs at 3.96 Å and in none at 5.59 Å. The spins form alternating (001) layers, 2.3 Å apart. The pairs that O bridges at over 140° are Fe–O–Fe at 3.96 Å (152°), all opposed. The moments within atomic spheres, whose radii are about 0.4 of each atom's shortest bond and so grow with it, are Fe ±3.44, O ±0.07 μB.", "This is the lowest state found from 22 collinear starts. On one structure close to the final one, rougher runs with fewer k-points give the states these energies in meV per Fe, by the share of Fe–Fe pairs that are opposed: this order (all at 3.96 Å), −377; 2/3 at 3.96 Å, −267; half at 3.96 Å, −198; 1/3 at 3.96 Å, −146; parallel, 0. With each relaxed and with the full k-points, this state lies 287 meV per Fe below parallel spins. In the list, the states at −146 and 0 are metals.", "The starting symmetry leaves electrons in a partly filled degenerate level, which this order's lower symmetry splits. Parallel spins weren't found with it split alike, so the difference between the two isn't a coupling of spins alone, and isn't counted as one.", "Band gap (rev-vdW-DF2): 0.92 eV, indirect, from a point near k = (0.01, 0.01, 1.17) to the zone-boundary point k = (0, 0, 1.5). At their nearest, the two edges' k-points lie 0.15 Å⁻¹ apart. The least direct gap is 0.93 eV, at a point near k = (0, 0.01, 1.26). Spin–orbit coupling, which is left out, may narrow or close this gap. In our tests on 266 insulators with bismuth, pooled over methods from PBE and r²SCAN to hybrids and G₀W₀, it took 0.45 eV off the gap in the median, and up to 1.7. Here k is in the reciprocal axes of the conventional cell."]}, "run_times": {"this_calculation": ["VASP, rev-vdW-DF2 single point, 21 runs (10 atoms): from 41 s (5×5×5 k-mesh, light settings) to 7.4 min (162 k-points, spin-polarised) on 16 vCPUs, summing to 44 min.", "VASP, rev-vdW-DF2 single point, 10 runs (20 atoms, 64 k-points, spin-polarised, light settings): 2.2 to 7.2 min each on 32 vCPUs, summing to 36 min.", "The learned potential PET-OMat, finite-difference Hessian to precondition DFT's relaxation, 4 runs (10 atoms): 10 to 15 s each on 4 vCPUs (AMD EPYC), summing to 45 s.", "VASP, rev-vdW-DF2 relaxation, 4 runs (10 atoms, spin-polarised): from 6.9 min (108 k-points, 6 steps) to 14 min (72 k-points, 10 steps) on 16 vCPUs (AMD EPYC), summing to 41 min.", "VASP, rev-vdW-DF2 single point with band energies (10 atoms, 196 k-points, bands at 217 k-points, spin-polarised): 8.1 min on 16 vCPUs (AMD EPYC).", "Together these used 44 vCPU-hours."]}}